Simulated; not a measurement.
{"formula": "Rb3V5O14", "space_group": "P31m", "property": "dielectric response", "method": {"name": "r²SCAN perturbation theory, at 0 K", "program": "dft", "known_error": "In our tests against measurements, in r²SCAN, electronic permittivities under 5, in transition metals' compounds, were typically 10% off (4 crystals), and static ones under 20 were 4% off (85, mostly measured at room temperature)."}, "notes": ["The indices and the reflectance, at normal incidence, hold well below the gap and above the vibrations, and the polarisability is by Clausius and Mossotti's relation. A single permittivity is a mean over directions, and the single index and the reflectance follow from the mean electronic permittivity. The principal indices are listed lowest first, and the birefringence is their spread.", "Tensors have x along a and y in the plane of a and b, and a Born tensor is that of the atom at its site's listed position, with a row for each direction of the field. An element's sites are numbered in the structure's order.", "The listed frequencies are harmonic, at Γ and transverse, with each degenerate set given once. Stability away from Γ wasn't calculated.", "The static permittivity is for a cell that keeps its shape, so it leaves out any part from a piezoelectric strain.", "The remaining notes are on the crystal's structure and ground state.", "In our tests on thirteen oxides of pentavalent V, the gap in r²SCAN was from 13% narrower than the measured one to 30% wider, and more often wider."], "values": {"static_permittivity": 17.4, "electronic_permittivity": 4.03, "ionic_permittivity": 13.4, "refractive_index": 2.01, "principal_refractive_indices": [1.661, 2.158, 2.158], "birefringence": 0.497, "reflectance_below_the_gap": 0.112, "electronic_polarisability_Å3_per_formula_unit": 41.8, "static_permittivity_tensor": [[23.5, 0, 0], [0, 23.5, 0], [0, 0, 5.27]], "electronic_permittivity_tensor": [[4.66, 0, 0], [0, 4.66, 0], [0, 0, 2.76]], "born_charges_e": [{"site": "Rb", "mean": 1.29, "tensor": [[1.24, 0, 0.02], [0, 1.19, 0], [-0.01, 0, 1.45]]}, {"site": "V1", "mean": 4.42, "tensor": [[5.3, 0.41, 0], [-0.41, 5.3, 0], [0, 0, 2.67]]}, {"site": "V2", "mean": 5.67, "tensor": [[8.16, 0, 0.07], [0, 6.5, 0], [0, 0, 2.35]]}, {"site": "O1", "mean": -1.19, "tensor": [[-0.75, -0.02, 0], [0.02, -0.75, 0], [0, 0, -2.09]]}, {"site": "O2", "mean": -2.6, "tensor": [[-1.74, 0, 0.27], [0, -5.45, 0], [0.21, 0, -0.61]]}, {"site": "O3", "mean": -1.07, "tensor": [[-0.74, 0, 0.73], [0, -0.72, 0], [0.17, 0, -1.76]]}, {"site": "O4", "mean": -2.72, "tensor": [[-5.72, 1.09, -0.1], [1.38, -1.53, -0.07], [-0.12, 0, -0.91]]}], "infrared_active_frequencies_cm-1": [55, 58, 76, 80, 88, 97, 105, 127, 148, 169, 213, 221, 250, 286, 302, 306, 350, 356, 369, 373, 384, 431, 437, 473, 497, 522, 657, 710, 882, 908, 966, 1000, 1015], "permittivity_that_each_adds": [0.77, 0.1, 0.1, 0.14, 0.0, 0.27, 0.45, 1.03, 0.6, 0.86, 0.0, 3.49, 0.03, 0.0, 0.0, 1.8, 0.83, 0.0, 0.49, 0.0, 0.16, 0.49, 0.02, 0.12, 0.04, 0.0, 0.97, 0.52, 0.0, 0.0, 0.02, 0.0, 0.06], "other_optical_frequencies_cm-1": [77, 97, 119, 162, 312, 431, 512, 838, 965], "highest_polar_longitudinal_frequency_cm-1": 1055}, "structure": {"cell": {"a": 8.657, "c": 5.373}, "sites": [["Rb", "3c", 0.3855, 0, 0], ["V", "2b", "1/3", "2/3", 0.4774], ["V", "3c", 0.7701, 0, 0.4939], ["O", "2b", "1/3", "2/3", 0.7801], ["O", "3c", 0.1676, 0, 0.4336], ["O", "3c", 0.7461, 0, 0.789], ["O", "6d", 0.1688, 0.7081, 0.3667]], "relaxed_in": "r²SCAN", "starting_structure": "a measured one from the Crystallography Open Database"}, "ground_state": {"method": "r²SCAN", "program": "dft", "energy_above_hull_meV_per_atom": 0, "magnetic_order": "none"}, "notes_on_the_results": {"notes": ["Of the 13.4 that the ions add to the mean permittivity, 3.49 comes from the vibration at 221 cm⁻¹ (kinetic energy 78% O and 22% V) and 1.80 from that at 306 cm⁻¹ (63% O and 37% V). The lowest vibration that adds 0.1 or more is at 55 cm⁻¹ (70% Rb and 21% O), and adds 0.77. The polar vibrations' mean frequency, weighted by what each adds and taken over inverse squares, is 146 cm⁻¹.", "The lowest optical vibration's kinetic energy is 70% Rb and 21% O, and the highest one's 74% O and 26% V."]}, "run_times": {"this_property": ["r²SCAN DFPT Γ-point phonons, permittivity and Born charges with their ground state (22 atoms, 80 k-points, further k-points of its own for the field's response): 66 s on 16 vCPUs (AMD EPYC)."]}}